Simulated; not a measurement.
{"what": "Decomposition of Rh(hfac)(CO)2 in the gas", "formula": "RhC7HO4F6", "abbreviations": {"hfac": "hexafluoroacetylacetonate, C5HO2F6"}, "about": "The first step by which one uncharged molecule falls into two, in the gas, which competes with atomic layer deposition. Routes of several steps, chains of radicals, reactions between molecules and those on surfaces weren't searched, and any of them can be far faster. The molecule is a precursor, a co-reactant or a possible by-product of a cycle that deposits a conductor, and may never have been made. Formulas show which atoms are joined, and no multiple bonds.", "method": {"program": "The DFT code, in Gaussian basis sets, with all electrons and scalar relativity (X2C), but for the values that are marked as in plane waves.", "search": "The learned potential OrbMol-v2 searched each species' shapes, conformers and spins. It also ranked the breaking of every bond outside a ring, and the usual eliminations, in which an atom or group moves through a ring of up to six to another that then leaves. It sought the saddles of up to six with low products. DFT followed the loss of each ligand from a metal, and what the potential found likeliest of the rest. Retro-ene steps, those that break two bonds of a ring, and most within one alkyl group weren't searched.", "structures": "The lowest few forms of each low spin, and the saddles, were relaxed in PBE0-D3(BJ), which also gave the harmonic vibrations. That used x2c-TZVPPall on C and H, and the energies' basis on other atoms.", "energies": "Single points on those structures, each with a search for lower electronic states, in x2c-TZVPPall (quadruple zeta from K on) with added diffuse functions, and with no counterpoise correction. Open shells are unrestricted, and so is a singlet where that lowers it. Each species has the spin that is lowest in ωB97M-V, which is the main method, and a saddle has the molecule's. ωB97M(2) is a double hybrid, which can fail badly for a partly filled d shell.", "CCSD(T)": "On restricted Hartree–Fock orbitals, in x2c-TZVPPall, plus MP2's change on going to x2c-QZVPPall with added diffuse functions. Hf to Hg instead have cc-pwCVTZ-PP and cc-pwCVQZ-PP, with core potentials. The valence is correlated, with any shells just under it. It isn't extrapolated to a complete basis.", "plane_waves": "Four functionals that are used on metals' surfaces are shown for comparison, and enter no rate. They are PAW single points on the same structures and spins, with 10 Å or more between periodic images, and cutoffs centred on 510 or 570 eV. RPBE has no dispersion, and optB88-vdW is close kin to rev-vdW-DF2, so their agreement shows little.", "thermal_terms": "An ideal gas of rigid rotors with unscaled harmonic vibrations, in one conformer. The entropy of modes under about 100 cm⁻¹ is damped by Grimme's formula. All the methods share these terms, and the spin–orbit shift.", "charges_and_bond_orders": "Intrinsic charges come from the DFT code's own form of intrinsic atomic orbitals, and bond orders are Wiberg–Mayer indices in similar orbitals.", "rates": "A channel with a saddle has transition-state theory's rate, with no tunnelling. One without is a rough ceiling, as no path was calculated: the equilibrium constant, times the rate at which its products would rejoin at every collision of hard spheres 5 Å across. That ceiling and kT/h cap every channel. A barrier to rejoining, a change of spin or the need to line up can make the real rate lower by powers of ten. Each is then slowed to 100 Pa of N2 by Lindemann and Hinshelwood's formula, with strong collisions and harmonic states. They're forward rates alone, and an error of 10 kJ/mol changes one 8-fold at 300 °C. The shared entropies' error can be tenfold too, and isn't in the spread."}, "check_against_measurements": "On 25 measured binding enthalpies of neutral ligands (mostly CO on transition metals, and amines and ethers on group 13), ωB97M-V is off by a mean of 13 kJ/mol (12%), and misses the marks that were set beforehand. On 30 measured transition metals' bond enthalpies (nearly all to F, Cl or methyl, and none of them to Zr or Hf), ωB97M-V is off by a mean of 18 kJ/mol (4.8%), and passes the marks that were set beforehand. Those had too few cases like this molecule's fastest channel to check it. Against 5 measured rates of silanes' and aluminium alkyls' eliminations at high pressure, the rates were off by a mean factor of 18.1 in ωB97M-V, 19.8 in PBE0-D3(BJ) and 86.0 in r²SCAN-D4. As free-energy barriers, in ωB97M-V, 8 differences between them of over 0.2 eV (0.68 on average) were 29% off, and 100% had the right sign. So ωB97M-V missed our pass mark (tenfold, with differences under 50% off and 85% right in sign). No transition metal's rate was checked, nor the slowing at low pressure.", "searched": {"starts_of_the_molecule": 34, "channels_ranked_by_the_learned_potential": 10, "saddles_sought": 0, "saddles_that_it_found": 0}, "channels": [{"reaction": "Rh(hfac)(CO)2 → Rh(hfac)(CO) + CO", "how": "a ligand leaves the metal", "products_less_the_molecule": {"enthalpy_at_298_K_kJ_per_mol": {"ωB97M-V": 200.3, "PBE0-D3(BJ)": 227.3, "r²SCAN-D4": 242.6, "ωB97M(2)": 225.4, "CCSD(T)": 220.6}, "agreement": "They agree on its sign, and span 42 kJ/mol, or 21% of ωB97M-V's.", "the_same_in_plane_waves": {"rev-vdW-DF2": 231.6, "r²SCAN+rVV10": 244.8, "optB88-vdW": 226.5, "RPBE": 203.0}, "spin–orbit_shift_within_those_kJ_per_mol (self-consistent two-component PBE0's)": -0.7, "PBE0-D3(BJ)_entropy_at_298_K_and_1_bar_J_per_mol_K": 162}, "ceiling_on_the_forward_rate_at_300_°C": {"log10_per_s_in_100_Pa_of_N2": {"ωB97M-V": 0.2, "PBE0-D3(BJ)": -2.2, "r²SCAN-D4": -3.6, "ωB97M(2)": -2.1, "CCSD(T)": -1.6}, "in_ωB97M-V": {"at_high_pressure": {"log10_per_s": 0.2, "Arrhenius_energy_kJ_per_mol": 200, "log10_of_the_prefactor_per_s": 18.4}, "log10_of_the_share_of_10_Pa_of_this_reactant_that_this_step_alone_would_split_at_equilibrium": -2.8}}}, {"reaction": "Rh(hfac)(CO)2 → Rh(CO)2 + hfac", "how": "a ligand leaves the metal", "products_less_the_molecule": {"enthalpy_at_298_K_kJ_per_mol": {"ωB97M-V": 427.4, "PBE0-D3(BJ)": 422.3, "r²SCAN-D4": 435.8, "ωB97M(2)": 453.6, "CCSD(T)": 444.7}, "agreement": "They agree on its sign, and span 31 kJ/mol, or 7% of ωB97M-V's.", "the_same_in_plane_waves": {"rev-vdW-DF2": 433.3, "r²SCAN+rVV10": 440.6, "optB88-vdW": 429.5, "RPBE": 364.4}, "spin–orbit_shift_within_those_kJ_per_mol (self-consistent two-component PBE0's)": -0.2, "PBE0-D3(BJ)_entropy_at_298_K_and_1_bar_J_per_mol_K": 232}, "ceiling_on_the_forward_rate_at_300_°C": {"log10_per_s_in_100_Pa_of_N2": {"ωB97M-V": -17.0, "PBE0-D3(BJ)": -16.5, "r²SCAN-D4": -17.8, "ωB97M(2)": -19.4, "CCSD(T)": -18.6}, "in_ωB97M-V": {"at_high_pressure": {"log10_per_s": -17.0, "Arrhenius_energy_kJ_per_mol": 429, "log10_of_the_prefactor_per_s": 22.1}, "log10_of_the_share_of_10_Pa_of_this_reactant_that_this_step_alone_would_split_at_equilibrium": -11.3}}}], "these_channels_together": {"conditions": "10 Pa of the vapour in 100 Pa of N2. In ωB97M-V at 300 °C the fastest is Rh(hfac)(CO)2 → Rh(hfac)(CO) + CO, which has only a ceiling. It's for single molecules, with no oligomer counted.", "fastest_of_them_at_300_°C": "the same in every method", "log10_of_the_ceiling_on_the_forward_rate_per_s": {"100 °C": {"ωB97M-V": -9.6, "PBE0-D3(BJ)": -13.3, "r²SCAN-D4": -15.5, "ωB97M(2)": -13.1, "CCSD(T)": -12.4}, "200 °C": {"ωB97M-V": -3.6, "PBE0-D3(BJ)": -6.6, "r²SCAN-D4": -8.3, "ωB97M(2)": -6.4, "CCSD(T)": -5.9}, "300 °C": {"ωB97M-V": 0.2, "PBE0-D3(BJ)": -2.2, "r²SCAN-D4": -3.6, "ωB97M(2)": -2.1, "CCSD(T)": -1.6}, "400 °C": {"ωB97M-V": 2.9, "PBE0-D3(BJ)": 0.8, "r²SCAN-D4": -0.4, "ωB97M(2)": 1.0, "CCSD(T)": 1.3}}, "spread_across_methods_in_powers_of_ten": {"100 °C": 5.9, "200 °C": 4.7, "300 °C": 3.9, "400 °C": 3.3}, "°C_at_which_the_ceiling_on_the_forward_rate_reaches_0.01_per_s": {"ωB97M-V": 240, "PBE0-D3(BJ)": 305, "r²SCAN-D4": 345, "ωB97M(2)": 300, "CCSD(T)": 290}, "°C_at_which_Rh(hfac)(CO)2 → Rh(hfac)(CO) + CO_alone_would_split_1%_of_10_Pa_of_its_reactant_at_equilibrium": {"ωB97M-V": 355, "PBE0-D3(BJ)": 440, "r²SCAN-D4": 490, "ωB97M(2)": 435, "CCSD(T)": 420}}, "species": [{"species": "Rh(hfac)(CO)2", "spin_in_ωB97M-V": "singlet", "spins_relaxed_in_DFT": ["singlet"], "in_PBE0-D3(BJ)": {"ligands": [{"ligand": "CO", "count": 2, "distances_Å": {"Rh–C": [1.841]}, "summed_bond_order": 1.02, "intrinsic_charge_e": 0.04}, {"ligand": "hfac", "count": 1, "distances_Å": {"Rh–O": [2.036, 2.036]}, "summed_bond_order": 0.6, "intrinsic_charge_e": -0.57}], "centre's_charge_e": {"intrinsic": 0.5, "Bader": 0.74}, "dipole_moment_D": 0.53, "highest_filled_level_eV": -7.58, "orbital_gap_eV": 4.64, "zero_point_energy_kJ_per_mol": 224.3, "entropy_at_298_K_J_per_mol_K": 555, "atoms_Å": "Rh 0.000 0.000 0.000; C 0.467 0.266 -1.761; O 0.755 0.428 -2.846; C -0.553 1.755 0.076; O -0.894 2.835 0.126; O -0.516 -0.293 1.947; C -0.393 -1.363 2.590; C 0.110 -2.582 2.153; H 0.146 -3.409 2.843; C 0.570 -2.768 0.855; O 0.612 -1.940 -0.085; C 1.111 -4.148 0.452; F 2.378 -4.042 0.056; F 0.398 -4.639 -0.560; F 1.065 -5.026 1.453; C -0.881 -1.240 4.041; F -0.189 -0.297 4.676; F -0.747 -2.378 4.722; F -2.168 -0.898 4.061"}}, {"species": "Rh(hfac)(CO)", "spin_in_ωB97M-V": "singlet", "spins_relaxed_in_DFT": ["singlet", "triplet"], "other_low_spins'_electronic_energies_over_it_kJ_per_mol": {"triplet": {"ωB97M-V": 35.8, "PBE0-D3(BJ)": 34.4, "r²SCAN-D4": 37.2, "ωB97M(2)": 53.4}}, "in_PBE0-D3(BJ)": {"ligands": [{"ligand": "CO", "count": 1, "distances_Å": {"Rh–C": [1.835]}, "summed_bond_order": 1.11, "intrinsic_charge_e": -0.03}, {"ligand": "hfac", "count": 1, "distances_Å": {"Rh–O": [1.971, 1.989]}, "summed_bond_order": 0.89, "intrinsic_charge_e": -0.5}], "centre's_charge_e": {"intrinsic": 0.53, "Bader": 0.73}, "atoms_Å": "Rh 0.000 0.000 0.000; C 0.167 1.609 0.866; O 0.260 2.608 1.404; O -0.305 -1.744 -0.907; C 0.587 -2.385 -1.519; C 1.920 -2.030 -1.685; H 2.565 -2.690 -2.240; C 2.460 -0.858 -1.166; O 1.907 0.052 -0.495; C 3.947 -0.560 -1.402; F 4.547 -1.515 -2.113; F 4.085 0.589 -2.059; F 4.584 -0.454 -0.238; C 0.083 -3.702 -2.119; F -0.935 -3.470 -2.945; F -0.345 -4.510 -1.149; F 1.030 -4.344 -2.802"}}, {"species": "CO", "spin_in_ωB97M-V": "singlet", "in_PBE0-D3(BJ)": {"bond_lengths_Å": {"C–O": [1.12]}, "atoms_Å": "C 0.000 0.000 0.000; O -1.112 0.001 -0.160"}}, {"species": "Rh(CO)2", "spin_in_ωB97M-V": "doublet", "spins_relaxed_in_DFT": ["doublet"], "in_PBE0-D3(BJ)": {"ligands": [{"ligand": "CO", "count": 2, "distances_Å": {"Rh–C": [1.852]}, "summed_bond_order": 1.1, "intrinsic_charge_e": -0.1}], "centre's_charge_e": {"intrinsic": 0.19, "Bader": 0.28}, "atoms_Å": "Rh 0.000 0.000 0.000; C 1.359 -0.738 -1.020; O 2.176 -1.026 -1.763; C -0.289 1.567 -0.944; O -0.319 2.465 -1.649"}}, {"species": "hfac", "spin_in_ωB97M-V": "doublet", "in_PBE0-D3(BJ)": {"bond_lengths_Å": {"C–O": [1.21], "C–C": [1.45, 1.55], "C–H": [1.08], "C–F": [1.32, 1.33, 1.34]}, "atoms_Å": "O 0.000 0.000 0.000; C 0.477 -0.516 -0.986; C -0.218 -1.626 -1.615; H -1.144 -1.882 -1.111; C 0.162 -2.397 -2.779; O 1.160 -2.242 -3.441; C -0.850 -3.508 -3.155; F -0.460 -4.177 -4.219; F -0.988 -4.362 -2.133; F -2.050 -2.968 -3.398; C 1.816 0.031 -1.541; F 2.754 -0.915 -1.517; F 2.228 1.045 -0.800; F 1.662 0.462 -2.792"}}], "relaxed_again_in_plane_waves": {"method": "From the same search, relaxed in rev-vdW-DF2 with the spin held, and with vibrations by finite differences. Its entropy is harmonic, at 1 bar, with softer modes raised to 50 cm⁻¹.", "species": [{"species": "Rh(hfac)(CO)2", "in_rev-vdW-DF2": {"spin": "singlet", "entropy_at_298_K_J_per_mol_K": 583, "wavenumbers_cm⁻¹_(imaginary_as_negative)": "14 16 38 51 68 86 103 105 108 155 176 206 245 255 256 316 342 372 449 466 489 490 495 498 505 522 528 580 584 625 667 702 719 751 796 820 936 1080 1099 1100 1124 1131 1146 1210 1294 1452 1533 1580 2018 2079 3161"}}]}, "run_times": ["search over shapes, conformers and spins, with the learned potential OrbMol-v2, 5 runs (2 to 19 atoms): 9 to 122 s each on 4 vCPUs (AMD EPYC, Intel Xeon).", "rev-vdW-DF2 relaxations and vibrations in plane waves, in the DFT code (19 atoms): 1,458 s on 16 vCPUs (AMD EPYC).", "single points in four functionals in plane waves, in the DFT code, 3 runs (17 to 19 atoms): 125 to 243 s each on 16 vCPUs (AMD EPYC).", "PBE0-D3(BJ) relaxations and vibrations, in the DFT code (19 atoms): 450 s on 16 vCPUs (AMD EPYC).", "single points in four functionals, with PBE0's charges and bond orders, in the DFT code (19 atoms): 245 s on 16 vCPUs (AMD EPYC).", "survey of the ways to fall apart, with the learned potential OrbMol-v2 (19 atoms): 86 s on 4 vCPUs (AMD EPYC).", "PBE0 single points without and with spin–orbit coupling, in the DFT code, 3 runs (14 to 19 atoms): 38 to 115 s each on 8 vCPUs (AMD EPYC).", "CCSD(T) in a triple-zeta basis, and MP2 in a quadruple-zeta one, in the DFT code, 3 runs (14 to 19 atoms): 53 to 62 s each on one H200.", "PBE0-D3(BJ) relaxations and vibrations, in the DFT code, 2 runs (14 to 17 atoms): 176 to 2,645 s each on 8 vCPUs (AMD EPYC).", "single points in four functionals, with PBE0's charges and bond orders, in the DFT code, 3 runs (14 to 17 atoms): 72 to 862 s each on 8 vCPUs (AMD EPYC).", "single points in four functionals in plane waves, in the DFT code, in which at least one calculation stopped for want of memory (17 atoms): 130 s on 8 vCPUs (AMD EPYC).", "PBE0-D3(BJ) relaxations and vibrations, in the DFT code, 2 runs (2 to 5 atoms): 9 to 797 s each on 4 vCPUs (AMD EPYC).", "single points in four functionals, with PBE0's charges and bond orders, in the DFT code, 2 runs (2 to 5 atoms): 7 to 76 s each on 4 vCPUs (AMD EPYC).", "PBE0 single points without and with spin–orbit coupling, in the DFT code, 2 runs (2 to 5 atoms): 4 to 29 s each on 4 vCPUs (AMD EPYC).", "CCSD(T) in a triple-zeta basis, and MP2 in a quadruple-zeta one, in the DFT code (2 atoms): 4 s on 4 vCPUs (AMD EPYC).", "single points in four functionals in plane waves, in the DFT code, 3 runs (2 to 14 atoms): 57 to 143 s each on 8 vCPUs (AMD EPYC).", "CCSD(T) in a triple-zeta basis, and MP2 in a quadruple-zeta one, in the DFT code (5 atoms): 127 s on 8 vCPUs (AMD EPYC)."]}